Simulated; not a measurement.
{"formula": "Na3Bi2SbTe6", "space_group": "C2/m", "property": "Mössbauer parameters", "of": {"nucleus": "121Sb"}, "method": {"name": "r²SCAN+rVV10", "program": "dft", "known_error": "In our tests its isomer shifts missed 16 measured ones by 0.5 mm/s on average, and its quadrupole couplings missed 83 measured ones of various elements, three of them Sb's, by 10% in the median."}, "notes": ["The parameters are for atoms at rest. Velocities are for the γ ray of 37.13 keV. The coupling is eQVzz, for the ground level's tabulated quadrupole moment Q of −543 mb (Stone, IAEA, INDC(NDS)-0833, 2021).", "The isomer shift is against InSb, from the density at the nucleus by a straight line that is fitted to the measured shifts of 16 sites. In our tests that line put InSb itself at +0.47 mm/s, and not at zero. How well it ranks similar crystals hasn't been tested.", "Spin–orbit coupling is left out, which can move the gradients at and beside Bi, Sb and Te. In our tests it moved some heavy elements' by next to nothing, and Bi's in Bi₂Se₃ by over half.", "The remaining notes are on the crystal's structure and ground state.", "The ground state's two gaps alone don't show whether spin–orbit coupling has inverted the bands.", "Without spin–orbit coupling, the gap in r²SCAN+rVV10 of a compound of Pb, Bi or Po can be far wider than the real one, as it is in PbTe and Bi₂Te₃.", "With spin–orbit coupling a gap in r²SCAN+rVV10 is usually too narrow, unless the bands are inverted, so it needn't be nearer the real one than the gap without."], "structure": {"cell": {"a": 7.672, "b": 13.288, "c": 7.932, "beta": 108.79}, "sites": [["Na", "2a", 0, 0, 0], ["Na", "4g", 0, 0.3311, 0], ["Bi", "4h", 0, 0.1662, 0.5], ["Sb", "2d", 0, 0.5, 0.5], ["Te", "4i", 0.2521, 0, 0.7385], ["Te", "8j", 0.2431, 0.3363, 0.7384]], "relaxed_in": "r²SCAN+rVV10", "starting_structure": "a calculated one from the Alexandria database"}, "values": {"sites": {"Sb": {"isomer_shift_mm_per_s": -7.25, "quadrupole_coupling_mm_per_s": -0.59, "Vzz_1e21_V_per_m2": 1.34, "asymmetry": 0.21, "Vzz_axis": "at 52° to its shortest bond (to Te)"}}}, "ground_state": {"method": "r²SCAN+rVV10", "program": "dft", "energy_above_hull_meV_per_atom": 1, "magnetic_order": "none"}, "notes_on_the_results": {"notes": ["By Löwdin's projections, Sb's valence shell holds 1.96 s and 2.61 p electrons, of which the p orbital along the axis of Vzz holds 0.86 electrons, and the two across it 0.87 each on average. These counts move charge from anions to cations, so they compare only between sites with like neighbours, and to about 0.03 electron. In our tests an imbalance of under 0.2 electron followed the gradient poorly. In a few test crystals an s electron was worth about −19 mm/s of shift, and a p electron +1."]}, "run_times": {"this_property": ["r²SCAN+rVV10 single point with electric field gradients (12 atoms, 96 k-points): 5 s on 16 vCPUs (AMD EPYC).", "r²SCAN+rVV10 single point (12 atoms, 96 k-points): 20 s on 16 vCPUs (Intel Xeon).", "Together these used 6.7 vCPU-minutes."]}}